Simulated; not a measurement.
{"formula": "GaAlO3", "space_group": "Pna2_1", "property": "point defect", "of": {"defect": "N on O's site", "site": ["O", "4a", 0.0175, 0.6793, 0.0592]}, "method": {"name": "r²SCAN supercell at one k-point, searched from several starting structures in PBEsol, corrected for its size, and set against HSE06's band edges", "program": "VASP 6.6.1, with our DFT code for the band edges and the permittivity, and pydefect 0.10.1 for the correction", "known_error": "Twenty-four acceptors' levels were 0.26 eV from measured ones on average, and mostly too deep; formation energies were 0.5 eV off for Schottky and Frenkel pairs, nearly all in halides, and a like calculation of neutral oxygen vacancies was 0.8 eV off."}, "notes": ["The remaining notes are on the crystal's structure and ground state.", "The gap in r²SCAN is typically 20 to 30% too narrow, by our tests."], "caution": "Some of these results are doubtful; see the notes after them.", "values": {"host_band_gap_eV": 5.28, "stable_charges": [1, 0, -1], "transition_levels": [{"charges": "+1/0", "above_valence_band_eV": 1.35, "below_conduction_band_eV": 3.93}, {"charges": "0/-1", "above_valence_band_eV": 2.09, "below_conduction_band_eV": 3.2}], "formation_energy_with_fermi_level_at_valence_band_top_eV": {"+1": 1.63, "0": 2.98, "-1": 5.06}, "formation_energy_with_fermi_level_in_mid_gap_eV": 2.42, "growth_for_these_energies": {"favours_the_defect": "most", "chemical_potentials_from_elements_at_0_K_eV": {"N": -1.03, "O": -3.29}, "in_equilibrium_with": ["the phases into which the crystal would decompose, in its place", "N₂ gas at 1000 K and 1 bar", "solid Ga₂O₃ from the Materials Project", "solid GaN from the Materials Project"]}, "unpaired_electrons": {"+1": 2, "0": 1, "-1": 0}, "capture_of_a_carrier": {"charge_before": 0, "captures": "electron", "zero_phonon_line_eV": 3.2, "relaxation_energy_eV": 1.35, "mean_phonon_energy_meV": 70, "huang_rhys_factor": 19.3, "classical_barrier_to_nonradiative_capture_eV": 0.63, "emission_peak_if_radiative_eV": 1.85, "emission_width_at_300_K_eV": 0.77}}, "structure": {"cell": {"a": 4.94, "b": 8.513, "c": 9.063}, "sites": [["Ga", "4a", 0.1811, 0.1495, 0], ["Ga", "4a", 0.1848, 0.8421, 0.1862], ["Al", "4a", 0.1787, 0.4659, 0.2016], ["Al", "4a", 0.1888, 0.1576, 0.4093], ["O", "4a", 0.0175, 0.6793, 0.0592], ["O", "4a", 0.0301, 0.3359, 0.0597], ["O", "4a", 0.0372, 0.0126, 0.5605], ["O", "4a", 0.1491, 0.8308, 0.8223], ["O", "4a", 0.1511, 0.5073, 0.7909], ["O", "4a", 0.1685, 0.155, 0.7954]], "relaxed_in": "r²SCAN", "starting_structure": "a calculated one from the Materials Project"}, "ground_state": {"method": "r²SCAN", "program": "our DFT code", "energy_above_hull_meV_per_atom": 30, "magnetic_order": "none"}, "notes_on_the_results": {"notes": ["Charges from +1 to −1 were calculated, in a supercell of 80 atoms whose images lie 9.8 Å apart. There, at one mean-value k-point, away from Γ, VASP relaxed 13 defect structures with PBEsol, and then, with r²SCAN, the best at each charge that the defect held. A relaxation stops, often at its first step in the second functional, once it is predicted to gain under 4 meV more in the first or 8 meV in the second, and that gain is counted. One that runs out of steps may have up to 50 meV left. The size correction (after Kumagai and Oba) uses a static permittivity of 13.6 to 15.5 by axis. Of three sites it is on the one that is lowest at a charge of −1, by 0.18 and 1.17 eV in PBEsol. Its other charges were started only there, and on another site its levels may differ. Of the six sites that O has, only three were calculated.", "Aligned by the mean electrostatic potential, HSE06's valence-band top lies 0.87 eV below r²SCAN's, and its conduction-band bottom 0.26 eV above r²SCAN's, whose gap is 4.15 eV with the supercell's settings. Unless it is said below, a deep level stays put while those edges move, so its depth changes by that edge's shift.", "At a charge of −1, it has 2 Ga at 1.95 Å and 3 Al at 1.96 to 2.19 Å, where O had 2 Ga at 1.98 to 2.01 Å and 3 Al at 2.00 to 2.37 Å. At a charge of 0, with one unpaired electron and 64% of the atoms' spin on one N, it has 3 Al at 2.00 to 2.33 Å and 2 Ga at 2.01 to 2.05 Å, where O had 2 Ga at 1.98 to 2.01 Å and 3 Al at 2.00 to 2.37 Å. At a charge of +1, with two unpaired electrons and 64% of the atoms' spin on one N, it has 3 Al at 2.03 to 2.48 Å and 2 Ga at 2.08 to 2.25 Å, where O had 2 Ga at 1.98 to 2.01 Å and 3 Al at 2.00 to 2.37 Å.", "These energies put the crystal 30 meV per atom above its competing phases of other formulas, which is within the functional's error, so it is taken as level with them, which narrows the chemical potentials' range or fixes them.", "At a charge of 0 the defect can capture an electron from the conduction-band bottom, which frees 3.20 eV. The atoms then move, by 1.8 amu^½ Å in mass-weighted distance, and give 1.35 eV to phonons, so the emission peaks at 1.85 eV. Of that relaxation, 0.45 eV is the correction for the cell's size, mostly for the ions' polarisation beyond it. The motion and its forces are only those within the cell. By the forces that set off that motion, the phonons' mean energy is 70 meV, and so the Huang–Rhys factor is 19. That makes the band 0.72 eV wide at half its height in the cold, and 0.77 eV at 300 K. The two states' parabolas cross 0.63 eV up, which is the classical barrier to capture without light. Any error in HSE06's gap passes into these energies. Stiff modes rule the phonons' mean energy, so the Huang–Rhys factor is a lower bound. In our tests in GaN, this method's emission peaks were 0.15 to 0.9 eV too low.", "N₂ and O₂ are taken as no richer than at 1000 K and 1 bar, and all else is at 0 K. With the Fermi level less than 0.22 eV below the conduction-band bottom its energy is below zero, so it would form until it had pushed the Fermi level back.", "By this method, the last hole at a charge of +1 is bound hardly more deeply, if at all, than one that traps itself in the perfect crystal, which gains 1.29 eV with its self-interaction avoided. So it may belong or pass to the host, and that charge may not be stable. Each charge's spin was chosen at a k-point that splits degenerate levels, and in PBEsol unless another came close there, so a higher one may be the true one. Only the nearest neighbours are listed, so longer bonds may be left out. HSE06 often makes so wide a gap too narrow, by a few tenths of an eV or, in the widest, by over 2 eV, so levels may lie further from one edge or both than is given, and one just inside the true gap may be missed. The edges' error also passes into the formation energies of charged states, and of those with a shallow or localised carrier.", "Another form of this crystal is 3 meV per atom lower, so this one may be unstable to a distortion that this supercell can't hold."]}, "run_times": {"this_property": ["Our DFT code, r²SCAN single point (40 atoms, 24 k-points): 20 s on 4 vCPUs (AMD EPYC).", "Our DFT code, HSE06 single point with band energies (40 atoms, 16 k-points, bands at 1 k-point): 2.2 min on 16 vCPUs (AMD EPYC).", "Our DFT code, r²SCAN single point with band energies (40 atoms, 54 k-points, bands at 4 k-points): 14 s on 16 vCPUs (AMD EPYC).", "Our DFT code, r²SCAN DFPT Γ-point phonons, permittivity and Born charges with their ground state (40 atoms, 24 k-points, further k-points of its own for the field's response): 2.5 min on 16 vCPUs (AMD EPYC).", "pydefect, finite-size charge corrections, 14 runs: 2 to 3 s each on 4 vCPUs, summing to 36 s.", "Its runs, timed or not, include those on the perfect crystal, and any on an element, but not those behind its hull of competing phases."]}}